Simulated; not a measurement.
{"formula": "Ag2AlAsSe4", "space_group": "I-4", "property": "phonon spectrum", "method": {"name": "harmonic phonons by finite displacements in r²SCAN+rVV10", "program": "Our DFT code for the forces and phonopy 4.13 for the dynamical matrices, with our own scripts for the force constants, their interpolation and the sums", "known_error": "In our tests of r²SCAN, 11 of 136 crystals with a measured structure had an imaginary mode, and in 7 crystals whose lowest mode was at 20i to 73i cm⁻¹, VASP's lay within 9 cm⁻¹ of it. Those tests had phonopy's usual interpolation, and not this one, which hasn't been tested against measurement. It's least sure for the softest sound waves, which it can make too stiff or too soft, above all in layers, chains or molecules."}, "notes": ["The force constants are from frozen waves at 4 distinct wavevectors, on a superlattice that is at least 12 Å across.", "The LO–TO splitting is from Born charges and ε∞ found by perturbation theory in our DFT code with r²SCAN.", "The optical frequencies at Γ are without the shift of the longitudinal modes.", "The zone's boundary is listed only where a wave doubles the cell.", "A negative frequency is an imaginary one.", "Wavevectors q are in the reciprocal axes of the conventional cell.", "The remaining notes are on the crystal's structure and ground state.", "r²SCAN+rVV10 puts Cu's and Ag's filled d levels too high, so such a compound's gap is typically 0.6 to 1.1 eV too narrow, and can close."], "caution": "Some of these results are doubtful; see the notes after them.", "values": {"has_imaginary_modes": true, "most_imaginary_frequency_cm-1": -33, "most_imaginary_at": "q = (0, 0, 1)", "highest_frequency_cm-1": 362, "optical_frequencies_at_gamma_cm-1": [-14, -14, 47, 51, 67, 67, 128, 128, 141, 147, 148, 152, 152, 161, 170, 170, 170, 200, 328, 338, 338], "highest_longitudinal_frequency_at_gamma_cm-1": 352, "frequencies_at_zone_boundary_cm-1": {"q = (0, 0, 1)": [-33, -33, 19, 19, 30, 39, 61, 61, 94, 112, 117, 117, 137, 148, 154, 154, 170, 176, 181, 181, 208, 339, 339, 350], "q = (1/2, 0, 1/2)": [-26, -10, 24, 31, 44, 56, 62, 69, 93, 105, 112, 131, 134, 146, 147, 160, 164, 167, 180, 186, 203, 328, 341, 357], "q = (1/2, 1/2, 0)": [11, 18, 22, 29, 31, 34, 43, 72, 88, 110, 127, 127, 142, 142, 150, 151, 168, 171, 182, 187, 202, 334, 345, 362]}, "dispersion_cm-1": {"(ζ, 0, 0)": {"ζ = 0": [-14, 0, 0, 0, 9, 47, 51, 67, 72, 128, 128, 141, 147, 148, 152, 153, 161, 170, 170, 188, 200, 328, 338, 352], "ζ = 1/4*": [-18, 10, 13, 23, 44, 50, 51, 67, 69, 120, 122, 135, 142, 150, 152, 157, 162, 166, 174, 187, 200, 328, 340, 355], "ζ = 1/2*": [-21, 10, 22, 34, 44, 56, 59, 68, 89, 108, 113, 130, 136, 144, 152, 155, 162, 169, 183, 185, 201, 330, 341, 356], "ζ = 3/4*": [-16, 7, 20, 21, 35, 44, 58, 66, 94, 112, 116, 119, 140, 142, 153, 153, 164, 173, 182, 187, 203, 339, 342, 347], "ζ = 1": [-33, -33, 19, 19, 30, 39, 61, 61, 94, 112, 117, 117, 137, 148, 154, 154, 170, 176, 181, 181, 208, 339, 339, 350]}, "(ζ, ζ, 0)": {"ζ = 0": [-14, 0, 0, 0, 9, 47, 51, 67, 72, 128, 128, 141, 147, 148, 152, 153, 161, 170, 170, 188, 200, 328, 338, 352], "ζ = 1/8*": [-13, -9, 10, 19, 33, 48, 50, 68, 70, 121, 128, 138, 145, 148, 154, 155, 161, 167, 172, 188, 200, 328, 340, 353], "ζ = 1/4*": [-11, 11, 17, 24, 48, 48, 57, 66, 71, 109, 128, 132, 142, 144, 156, 158, 163, 168, 175, 187, 201, 329, 344, 355], "ζ = 3/8*": [-5, 19, 20, 26, 41, 43, 45, 70, 84, 105, 127, 129, 141, 143, 153, 154, 166, 171, 180, 187, 202, 332, 345, 359], "ζ = 1/2": [11, 18, 22, 29, 31, 34, 43, 72, 88, 110, 127, 127, 142, 142, 150, 151, 168, 171, 182, 187, 202, 334, 345, 362]}, "(0, 0, ζ)": {"ζ = 0": [-14, -14, 0, 0, 0, 47, 51, 67, 67, 128, 128, 142, 147, 152, 152, 152, 161, 170, 170, 190, 200, 338, 338, 350], "ζ = 1/4*": [-17, -17, 5, 5, 24, 48, 49, 66, 66, 126, 126, 139, 146, 151, 153, 153, 163, 171, 171, 186, 202, 338, 338, 350], "ζ = 1/2*": [-24, -24, 12, 12, 36, 44, 60, 64, 64, 122, 122, 131, 143, 149, 154, 154, 166, 175, 175, 181, 205, 339, 339, 350], "ζ = 3/4*": [-30, -30, 17, 17, 33, 40, 62, 62, 80, 118, 118, 121, 139, 148, 154, 154, 169, 177, 179, 179, 207, 339, 339, 350], "ζ = 1": [-33, -33, 19, 19, 30, 39, 61, 61, 94, 112, 117, 117, 137, 148, 154, 154, 170, 176, 181, 181, 208, 339, 339, 350]}}, "density_of_states": {"bin_width_cm-1": 20, "percent_of_modes": [6, 9, 9, 6, 3, 6, 8, 15, 11, 6, 4, 0, 0, 0, 0, 0, 5, 8, 0], "percent_imaginary": 4.9}, "mean_frequency_cm-1": null, "zero_point_energy_meV_per_atom": null, "vibrational_entropy_J_per_K_mol_atoms": null, "isochoric_heat_capacity_J_per_K_mol_atoms": null}, "structure": {"cell": {"a": 6.054, "c": 11.308}, "sites": [["Ag", "2a", 0, 0, 0], ["Ag", "2c", 0, 0.5, 0.25], ["Al", "2b", 0, 0, 0.5], ["As", "2d", 0, 0.5, 0.75], ["Se", "8g", 0.2304, 0.2342, 0.618]], "relaxed_in": "r²SCAN+rVV10", "starting_structure": "a calculated one from the Alexandria database"}, "ground_state": {"method": "r²SCAN+rVV10", "program": "our DFT code", "energy_above_hull_meV_per_atom": 127, "magnetic_order": "none"}, "notes_on_the_results": {"notes": ["For the interpolation, each force constant, apart from the dipoles' part, which is summed by Ewald's method, is shared among its pair's periodic images, with weights that fall as the seventh power of their distance, and the shares are then adjusted to meet Born and Huang's conditions of rotational invariance and zero stress. That leaves the modes at the superlattice's own wavevectors as they were calculated.", "There are imaginary modes at 3 of the 4 wavevectors that were calculated. The lowest calculated mode is 33i cm⁻¹ at the zone-boundary point q = (0, 0, 1). It has 61% of its kinetic energy on Se and 30% on Ag, and moves the atoms mostly perpendicular to c. So the crystal would distort at 0 K, unless zero-point motion prevents it. Heat can make such a structure stable, which harmonic phonons can't show.", "The sums over the modes don't count as values, since they need every mode to be real. With every imaginary mode, which is 4.9% of all, taken as a real one of the same size, the sums over the zone give a mean frequency of 135 cm⁻¹, a zero-point energy of 25.2 meV per atom, and at 298 K an entropy of 45.2 and a heat capacity of 23.7 J/(K·mol of atoms). The lowest gap in the spectrum runs from 95 to 104 cm⁻¹.", "The dispersion's lines are in the reciprocal axes of the conventional cell, and run from Γ up to the wave that doubles the primitive cell. A point with * is interpolated, which is least sure for the lowest branches, and can make a real mode imaginary, or an imaginary one real. At ζ = 0 the longitudinal modes have their shift for that direction."]}, "run_times": {"this_property": ["Our DFT code, r²SCAN+rVV10 single point (8 atoms, 128 k-points): 11 s on 4 vCPUs (AMD EPYC).", "Our DFT code, r²SCAN+rVV10 single point, 58 runs: from 9 s (8 atoms, 128 k-points) to 26 s (16 atoms, 64 k-points) on 16 vCPUs, summing to 18 min.", "Our DFT code, r²SCAN DFPT permittivity and Born charges with their ground state (8 atoms, 5×5×5 k-mesh, further k-points of its own for the field's response): 25 s on 16 vCPUs (AMD EPYC).", "phonopy, phonon spectrum and thermal properties from given force constants (8 atoms): 2 s on 4 vCPUs (AMD EPYC).", "phonopy, phonon spectrum and thermal properties from given force constants (8 atoms): 17 s on 1 vCPU (Intel Xeon).", "phonopy, phonon density of states from given force constants (8 atoms): 7 s on 1 vCPU (Intel Xeon).", "phonopy, phonon dispersion from given force constants (8 atoms): 1 s on 1 vCPU (Intel Xeon).", "Together these used 4.9 vCPU-hours."]}}